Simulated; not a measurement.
{"material": "amorphous Al₀.₅Hf₀.₅O₁.₅N₀.₁₇ on Si", "family": "amorphous insulators on silicon, germanium and other cubic channels", "design": {"channel": "Si", "host": "Hf", "guest": "Al", "share": 0.5, "nitrogen": 0.1}, "what": "one cell of amorphous Al₀.₅Hf₀.₅O₁.₅N₀.₁₇", "formula": "Al21Hf21N7O63", "method": "Quenched from the melt with the learned potential PET-MAD, which also gave the vibrations, and relaxed with its cell in r²SCAN (our DFT code). The gap with vibrations is from one snapshot, so its difference from the gap at rest is noisy. A gap is at Γ. It passes over one filled level for every 20 anions, and up to as many empty ones that are spread over fewer than ten atoms. The optical permittivity is from r²SCAN in VASP.", "check_against_measurements": {"summary": "This method failed its check, against internal photoemission from one group on 12 channels and photoemission from seven groups on silicon. Between channels, a change in the insulator's conduction edge over the channel's valence edge was 0.68 eV off (root mean square), where 0.5 was allowed and predicting no change gives 0.70. A change of insulator was 0.69 eV off for electrons, against 0.64, and 0.87 for holes, against 0.92. Without silica, both were about twice as far off as predicting no change. Against internal photoemission, the conduction edges of insulators other than silica lay 0.5 eV too low on silicon, on average, and 0.5 eV too high on germanium. Barriers for holes were 0.7 eV too high on average, and Al₂O₃'s and HfO₂'s on silicon 0.9 to 2.3 eV too high. Nine of the alloy channels weren't compared, SiGe among them. The channel's gap, which the barrier for electrons subtracts, is unchecked, as are the density, the permittivity and the bonds.", "properties": {}}, "caveats": ["By our own rule, a cell is partly crystallised if its cations' strongest Bragg peak is over half a perfect crystal's. Glassy ones have 0.15 to 0.4 of it, and some lie between.", "The hybrid's gaps of these glasses can miss those of real films by about 2 eV either way. Silica's is 9.9 eV against a measured 8.9 (Afanas'ev and Stesmans, 2000)."], "quench_ps": 14.1, "partly_crystallised": false, "density_g_cm3": 6.495, "optical_permittivity_zz": 3.667, "gap_ev": {"r2scan": 3.936, "hse06": 4.863, "dielectric_dependent_pbe0": 5.809, "dielectric_dependent_pbe0_with_vibrations": 5.652}, "cations": {"Al": {"anions_around": 4.429, "median_bond_angstrom": 1.819}, "Hf": {"anions_around": 6.19, "median_bond_angstrom": 2.114}}, "largest_force_left_ev_angstrom": 0.044, "structure_from_learned_potential": {"lattice_angstrom": [[11.166, 0.0, 0.0], [0.0, 11.166, 0.0], [0.0, 0.0, 11.166]], "sites_fractional": [["O", 0.5892, 0.1021, 0.4481], ["O", 0.0899, 0.6547, 0.338], ["O", 0.1974, 0.2904, 0.9423], ["O", 0.2884, 0.7233, 0.247], ["Al", 0.3923, 0.7768, 0.3648], ["Al", 0.7038, 0.503, 0.6901], ["Al", 0.1496, 0.0772, 0.1583], ["Hf", 0.3677, 0.5666, 0.8805], ["O", 0.0907, 0.7328, 0.1], ["O", 0.0555, 0.882, 0.4561], ["N", 0.3061, 0.5575, 0.5131], ["Hf", 0.4828, 0.5596, 0.5369], ["O", 0.9971, 0.1032, 0.1309], ["O", 0.0511, 0.0943, 0.889], ["O", 0.9071, 0.1042, 0.3599], ["Hf", 0.1035, 0.4394, 0.9232], ["Al", 0.4907, 0.3845, 0.0071], ["O", 0.8611, 0.6809, 0.0591], ["N", 0.1934, 0.9446, 0.2496], ["Al", 0.0821, 0.2856, 0.6437], ["O", 0.0369, 0.9578, 0.6781], ["Al", 0.8357, 0.4811, 0.4569], ["O", 0.265, 0.065, 0.5042], ["Al", 0.8362, 0.1568, 0.6745], ["O", 0.4125, 0.8605, 0.1145], ["O", 0.2019, 0.1944, 0.6964], ["Al", 0.3435, 0.3078, 0.2533], ["O", 0.89, 0.2944, 0.2512], ["O", 0.52, 0.5407, 0.9952], ["O", 0.5194, 0.6904, 0.4066], ["O", 0.8017, 0.1768, 0.0428], ["O", 0.2821, 0.9625, 0.7703], ["O", 0.7973, 0.0454, 0.5703], ["Al", 0.8546, 0.1467, 0.2062], ["O", 0.2034, 0.7626, 0.6834], ["O", 0.6994, 0.1222, 0.2413], ["N", 0.024, 0.5073, 0.1474], ["O", 0.599, 0.0749, 0.7364], ["O", 0.8507, 0.0675, 0.8061], ["Hf", 0.5686, 0.2891, 0.4776], ["Hf", 0.2313, 0.1384, 0.8698], ["Hf", 0.5347, 0.2606, 0.7687], ["O", 0.6572, 0.7458, 0.9145], ["Hf", 0.724, 0.9484, 0.8564], ["O", 0.2486, 0.4383, 0.2841], ["N", 0.4174, 0.636, 0.7206], ["O", 0.6295, 0.6856, 0.1537], ["O", 0.4764, 0.0776, 0.2139], ["Hf", 0.6271, 0.9742, 0.5745], ["O", 0.7647, 0.4372, 0.0756], ["Hf", 0.1885, 0.5722, 0.1744], ["Al", 0.9026, 0.263, 0.4191], ["Hf", 0.5548, 0.7549, 0.7468], ["O", 0.2702, 0.8163, 0.4573], ["O", 0.7555, 0.3324, 0.458], ["O", 0.7118, 0.8716, 0.4498], ["O", 0.8803, 0.8643, 0.9015], ["Hf", 0.9345, 0.6603, 0.229], ["Al", 0.2301, 0.8195, 0.8246], ["O", 0.2502, 0.5126, 0.021], ["Hf", 0.7007, 0.5971, 0.0138], ["Hf", 0.1519, 0.4894, 0.444], ["O", 0.4141, 0.1387, 0.8456], ["Al", 0.9583, 0.1677, 0.9909], ["O", 0.3846, 0.236, 0.396], ["O", 0.8446, 0.5143, 0.6188], ["O", 0.9764, 0.4095, 0.4349], ["Hf", 0.5897, 0.1665, 0.1051], ["O", 0.639, 0.0081, 0.0102], ["N", 0.4665, 0.3067, 0.143], ["O", 0.4303, 0.3854, 0.8561], ["Hf", 0.183, 0.92, 0.5899], ["Al", 0.9811, 0.5361, 0.7061], ["O", 0.5203, 0.4379, 0.4104], ["O", 0.7036, 0.8611, 0.7032], ["Al", 0.9123, 0.3936, 0.132], ["O", 0.0269, 0.3885, 0.7501], ["O", 0.4435, 0.2346, 0.6136], ["O", 0.18, 0.3249, 0.5216], ["Al", 0.4467, 0.996, 0.7759], ["Al", 0.2972, 0.2171, 0.5494], ["Hf", 0.7821, 0.3338, 0.9173], ["Al", 0.2408, 0.6102, 0.6552], ["Al", 0.59, 0.0131, 0.3093], ["Al", 0.1558, 0.8075, 0.3466], ["O", 0.4774, 0.8938, 0.6452], ["O", 0.2162, 0.5228, 0.7913], ["O", 0.9913, 0.6052, 0.8536], ["Hf", 0.5712, 0.845, 0.0634], ["Al", 0.9791, 0.7366, 0.9562], ["O", 0.6068, 0.2787, 0.9493], ["O", 0.9507, 0.221, 0.5824], ["Hf", 0.8887, 0.9436, 0.4348], ["N", 0.9558, 0.331, 0.9784], ["N", 0.8041, 0.596, 0.3449], ["O", 0.0858, 0.5743, 0.5963], ["O", 0.4605, 0.9217, 0.3712], ["Al", 0.9903, 0.9601, 0.827], ["O", 0.5086, 0.8896, 0.8734], ["O", 0.6453, 0.8905, 0.2251], ["O", 0.2268, 0.024, 0.0261], ["O", 0.3053, 0.7394, 0.9354], ["Hf", 0.2406, 0.8494, 0.0867], ["O", 0.5854, 0.4048, 0.6373], ["O", 0.878, 0.8272, 0.2944], ["Hf", 0.3317, 0.0501, 0.3323], ["Hf", 0.6833, 0.7354, 0.3251], ["O", 0.6368, 0.6338, 0.6336], ["O", 0.0956, 0.8474, 0.9002], ["O", 0.743, 0.2697, 0.7468], ["O", 0.2407, 0.1833, 0.2279], ["O", 0.7297, 0.4972, 0.8463]]}, "structure_after_r2scan": {"lattice_angstrom": [[11.146, 0.067, 0.051], [0.067, 11.199, -0.094], [0.051, -0.094, 11.105]], "sites_fractional": [["O", 0.5899, 0.1011, 0.4497], ["O", 0.0903, 0.6527, 0.3365], ["O", 0.1958, 0.2923, 0.946], ["O", 0.2877, 0.723, 0.2453], ["Al", 0.3936, 0.7786, 0.3606], ["Al", 0.703, 0.5019, 0.6882], ["Al", 0.1476, 0.0764, 0.1605], ["Hf", 0.3689, 0.5663, 0.8791], ["O", 0.0899, 0.7342, 0.1001], ["O", 0.0556, 0.8808, 0.4562], ["N", 0.3058, 0.5532, 0.5156], ["Hf", 0.4824, 0.5591, 0.5343], ["O", 0.9953, 0.1016, 0.1301], ["O", 0.0521, 0.0924, 0.8892], ["O", 0.9072, 0.1048, 0.36], ["Hf", 0.1014, 0.442, 0.9293], ["Al", 0.4884, 0.3849, 0.0079], ["O", 0.8593, 0.6835, 0.0587], ["N", 0.1924, 0.9457, 0.2519], ["Al", 0.0816, 0.2856, 0.6458], ["O", 0.0355, 0.9567, 0.6771], ["Al", 0.836, 0.4828, 0.4552], ["O", 0.2663, 0.0638, 0.5054], ["Al", 0.8378, 0.1557, 0.6737], ["O", 0.4126, 0.8598, 0.1194], ["O", 0.2015, 0.1947, 0.6984], ["Al", 0.3417, 0.3055, 0.2542], ["O", 0.8917, 0.2955, 0.2507], ["O", 0.5207, 0.5391, 0.9952], ["O", 0.5185, 0.6902, 0.4046], ["O", 0.7994, 0.1789, 0.0443], ["O", 0.2819, 0.9628, 0.7713], ["O", 0.7968, 0.0442, 0.5707], ["Al", 0.8538, 0.1482, 0.207], ["O", 0.2044, 0.7629, 0.6829], ["O", 0.6989, 0.1259, 0.2441], ["N", 0.0277, 0.5062, 0.1353], ["O", 0.5985, 0.0729, 0.7377], ["O", 0.8508, 0.0692, 0.8068], ["Hf", 0.5698, 0.2892, 0.4769], ["Hf", 0.2307, 0.1399, 0.8726], ["Hf", 0.5348, 0.2595, 0.7686], ["O", 0.6556, 0.744, 0.9138], ["Hf", 0.7239, 0.9513, 0.8549], ["O", 0.247, 0.4371, 0.284], ["N", 0.4188, 0.6356, 0.7201], ["O", 0.6255, 0.687, 0.1534], ["O", 0.4784, 0.0786, 0.2132], ["Hf", 0.6265, 0.9724, 0.5737], ["O", 0.7656, 0.4394, 0.0755], ["Hf", 0.1915, 0.5709, 0.1754], ["Al", 0.9038, 0.2638, 0.4193], ["Hf", 0.5557, 0.7547, 0.7465], ["O", 0.2715, 0.815, 0.4561], ["O", 0.7562, 0.3343, 0.4574], ["O", 0.7147, 0.8688, 0.45], ["O", 0.8794, 0.8662, 0.902], ["Hf", 0.9361, 0.662, 0.2267], ["Al", 0.2309, 0.8209, 0.8246], ["O", 0.2547, 0.5133, 0.0214], ["Hf", 0.7001, 0.5971, 0.0135], ["Hf", 0.1523, 0.4872, 0.4465], ["O", 0.4137, 0.1391, 0.847], ["Al", 0.9561, 0.1663, 0.9906], ["O", 0.383, 0.234, 0.3965], ["O", 0.8451, 0.5146, 0.6185], ["O", 0.9773, 0.4096, 0.4342], ["Hf", 0.592, 0.1683, 0.1051], ["O", 0.6386, 0.0086, 0.011], ["N", 0.4641, 0.3059, 0.1426], ["O", 0.4294, 0.3844, 0.8561], ["Hf", 0.1844, 0.9194, 0.5901], ["Al", 0.9796, 0.5368, 0.7083], ["O", 0.5193, 0.4347, 0.4075], ["O", 0.7041, 0.8596, 0.7025], ["Al", 0.9128, 0.3938, 0.1315], ["O", 0.0253, 0.3903, 0.7522], ["O", 0.4432, 0.2348, 0.6139], ["O", 0.1803, 0.3241, 0.5238], ["Al", 0.4459, 0.9958, 0.7771], ["Al", 0.2975, 0.2155, 0.5515], ["Hf", 0.7823, 0.3345, 0.9161], ["Al", 0.2398, 0.6093, 0.6578], ["Al", 0.591, 0.015, 0.308], ["Al", 0.1565, 0.8063, 0.3459], ["O", 0.4773, 0.8929, 0.6453], ["O", 0.2166, 0.5231, 0.7932], ["O", 0.9894, 0.6074, 0.8554], ["Hf", 0.571, 0.8468, 0.0633], ["Al", 0.9784, 0.7392, 0.9572], ["O", 0.6072, 0.2799, 0.9497], ["O", 0.9515, 0.2209, 0.5821], ["Hf", 0.8897, 0.944, 0.4333], ["N", 0.955, 0.3284, 0.9771], ["N", 0.8052, 0.5962, 0.3411], ["O", 0.0853, 0.5746, 0.599], ["O", 0.4616, 0.9223, 0.3707], ["Al", 0.9902, 0.9591, 0.8272], ["O", 0.508, 0.8909, 0.8743], ["O", 0.6496, 0.8916, 0.2247], ["O", 0.2277, 0.0236, 0.0275], ["O", 0.3067, 0.7414, 0.935], ["Hf", 0.2407, 0.8494, 0.0868], ["O", 0.5851, 0.404, 0.6363], ["O", 0.8813, 0.8276, 0.291], ["Hf", 0.3322, 0.0513, 0.3316], ["Hf", 0.6816, 0.7348, 0.3237], ["O", 0.637, 0.6322, 0.6296], ["O", 0.0947, 0.8476, 0.9001], ["O", 0.741, 0.2679, 0.7445], ["O", 0.238, 0.183, 0.2297], ["O", 0.7295, 0.4966, 0.8448]]}, "run_times": ["r²SCAN and HSE06 on the channel's crystal in our DFT code (8 atoms): 26 s on 16 vCPUs (Intel Xeon).", "melt, quench and vibrations of the glass with PET-MAD, 6 runs (112 atoms): 1,191 to 1,265 s each on 4 vCPUs (Intel Xeon).", "r²SCAN relaxation of the glass in our DFT code, 6 runs (112 atoms): 150 to 450 s each on 16 vCPUs (AMD EPYC).", "levels of the glass in our DFT code, once with HSE06 and twice with dielectric-dependent PBE0, 6 runs (112 atoms): 351 to 1,227 s each on 16 vCPUs (AMD EPYC, Intel Xeon).", "melt and quench of the insulator on the channel with PET-MAD, 10 runs (226 atoms): 551 to 1,450 s each on 16 vCPUs (AMD EPYC, Intel Xeon).", "r²SCAN relaxation of the stack in our DFT code, 10 runs (226 atoms): 124 to 373 s each on 16 vCPUs (AMD EPYC, Intel Xeon)."]}